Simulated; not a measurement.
{"formula": "Ag2CuBr6", "space_group": "P2_1/c", "property": "band gap", "method": {"name": "HSE06, without phonons or spin–orbit coupling", "program": "The DFT code, with its own PAW data", "known_error": "In our tests on 44 magnetic insulators of 3d metals, HSE06 missed the measured gap, mostly an edge of absorption, by 0.7 eV on average, and was usually too wide."}, "notes": ["HSE06 can hold up moments and open a false gap in a compound of more than divalent copper that is really a metal.", "The remaining notes are on the crystal's structure and ground state.", "r²SCAN binds monovalent Cu in halides too weakly against divalent Cu and the metal, by 0.3 to 0.5 eV for each Cu atom in our tests against measurement. So it makes the real CuCl, CuBr and CuI unstable, and halides with less Cu too stable.", "Without a U, r²SCAN+rVV10 can turn an insulating oxide or halide with moments into a metal.", "r²SCAN+rVV10 can give a metal moments that are too large, or that the real one lacks, and can choose the wrong order."], "caution": "The crystal's structure or ground state is in some doubt; see the notes after the results.", "values": {"band_gap_eV": 0.7, "gap_type": null, "least_direct_gap_eV": null, "sizes_of_the_largest_moments_within_atomic_spheres_μB": {"Cu": 0.56, "Ag": 0.2, "Br": 0.19}}, "structure": {"cell": {"a": 6.441, "b": 6.845, "c": 11.979, "beta": 114.95}, "sites": [["Ag", "4e", 0.3363, 0.1365, 0.8342], ["Cu", "2a", 0, 0, 0], ["Br", "4e", 0.0997, 0.1955, 0.4346], ["Br", "4e", 0.2227, 0.6792, 0.4165], ["Br", "4e", 0.4193, 0.0348, 0.2604]], "relaxed_in": "r²SCAN+rVV10", "starting_structure": "a calculated one from the Alexandria database"}, "ground_state": {"method": "r²SCAN+rVV10", "program": "dft", "energy_above_hull_meV_per_atom": 18, "band_gap_eV": 0.0, "magnetic_order": "antiferromagnetic"}, "notes_on_the_results": {"notes": ["The band edges were sought over the whole zone, but the least direct gap wasn't.", "HSE06's state is the lowest that the DFT code found in a search among other orbitals, spin states and valences, in the ground state's cell and magnetic order.", "It lies 5.4 meV per atom below the state that HSE06 reaches without a search, which over the whole zone has no gap, or one under 0.05 eV.", "Atoms of Br whose moments are alike in size in r²SCAN+rVV10, at about 0.08 μB, have from 0.01 to 0.19 μB in it.", "Its electrons have less symmetry than the structure, which wasn't relaxed in that state.", "A distortion would probably widen the gap.", "The search can miss a lower state, and doesn't try orders of the charges or orbitals that need a larger cell.", "The gap is from a k-mesh of 9 points, and changes by under 1% on one of 32.", "The structure was relaxed as a metal's, since r²SCAN+rVV10 leaves it no gap.", "The remaining notes are on the crystal's structure and ground state.", "The crystal's strongest bonds, judged by their lengths, formed layers before its relaxation, and now form a three-dimensional network."]}, "run_times": {"this_property": ["HSE06 single point (36 atoms, 9 k-points, spin-polarised): 1.9 min on 16 vCPUs (Intel Xeon).", "HSE06 search for a lower state of the electrons (36 atoms, 9 k-points, spin-polarised): 17 min on 16 vCPUs (Intel Xeon).", "HSE06 single point with a search for the band edges (36 atoms, 9 k-points, spin-polarised): 3.1 min on 16 vCPUs (Intel Xeon).", "HSE06 single point with a search for the band edges, on a denser k-mesh (36 atoms, 32 k-points, spin-polarised): 7.1 min on 16 vCPUs (Intel Xeon).", "HSE06 single point, repeated for the band edges of the state without a search (36 atoms, 9 k-points, spin-polarised): 1.8 min on 16 vCPUs (Intel Xeon).", "HSE06 single point for the band edges of the state without a search (36 atoms, 9 k-points, spin-polarised): 2.9 min on 16 vCPUs (Intel Xeon).", "Together these used 9.0 vCPU-hours."]}}